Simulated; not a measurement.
{"formula": "K2CuIn3Se6", "space_group": "C2/c", "property": "the gap and the moments in HISS, a hybrid with two range separations", "method": {"name": "a middle-range hybrid, starting from the crystal as relaxed in r²SCAN+rVV10", "program": "dft", "run_in": "HISS", "in_general": "HISS has exact exchange only at middle range (Lucero et al., 2012). Spin–orbit coupling and zero-point motion are left out. Allowing for those, in our tests it usually beat HSE06 in main-group semiconductors above 1.5 eV (tetrahedral ones mostly within 0.3), copper and silver halides, and wide-gap ionic crystals, though there it stays too narrow. Narrower gaps were too wide, and transition-metal oxides' by up to 3 eV. The DFT code gives the levels and the moments, and our own scripts find the band edges among them.", "caveats": ["The authors of HISS fitted its three parameters partly to the band gaps of a small set of solids, and this crystal may have been among them."]}, "notes": ["The DFT code calculated the crystal as relaxed in r²SCAN+rVV10, with no atom moved, in HISS, which has exact exchange only at middle range, on PBE: at most 36%, where two electrons are 0.8 Å apart, and none where they meet or are far apart."], "values": {"band_gap_by_HISS_in_eV": 2.25, "excess_of_the_least_direct_gap_over_the_band_gap_by_HISS_in_eV": 0}, "structure": {"cell": {"a": 11.464, "b": 11.473, "c": 21.231, "beta": 97.87}, "sites": [["K", "8f", 0.0696, 0.1747, 0.0838], ["K", "8f", 0.1538, 0.451, 0.4162], ["Cu", "8f", 0.25, 0.1869, 0.75], ["In", "4e", 0, 0.0613, 0.25], ["In", "4e", 0, 0.5647, 0.25], ["In", "8f", 0.0346, 0.1869, 0.8859], ["In", "8f", 0.2154, 0.437, 0.6138], ["Se", "8f", 0.061, 0.3217, 0.5381], ["Se", "8f", 0.1037, 0.4218, 0.1794], ["Se", "8f", 0.1247, 0.0595, 0.68], ["Se", "8f", 0.1395, 0.2042, 0.3206], ["Se", "8f", 0.1602, 0.3145, 0.82], ["Se", "8f", 0.1686, 0.0521, 0.962]], "relaxed_in": "r²SCAN+rVV10", "starting_structure": "a measured one from the Crystallography Open Database"}, "notes_on_the_results": {"notes": ["Band gap (HISS): 2.25 eV, direct, at Γ. r²SCAN+rVV10's own gap is 1.11 eV, and direct."]}, "run_times": {"this_calculation": ["HISS single point (48 atoms, 4 k-points): 8.0 min on 32 vCPUs (AMD EPYC)."]}}